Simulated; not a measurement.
{"formula": "AgCuCdSiSe4", "space_group": "I-4", "property": "lattice thermal conductivity", "of": {"temperature_K": 300}, "method": {"name": "the phonons' Boltzmann equation with three-phonon, four-phonon and isotope scattering, and wave-like tunnelling between branches, on forces from r²SCAN", "program": "The DFT code, phono3py 4.13 and FourPhonon 1.3, with our own scripts for the force constants", "known_error": "In our test of r²SCAN near 300 K on 7 crystals with such strongly damped phonons, it was typically a factor of 1.4 from the measured value, and mostly too low."}, "notes": ["Ag and Cu are ordered here on sites with like surroundings, over which a real sample may mix them at random. The conductivity is the ordered model's. Scattering by disorder is left out, so the disordered alloy's may be several times lower, above all where it mixes unlike masses.", "The conductivity is a mean over directions, for the perfect lattice as it is at 0 K, whether or not that survives to this temperature.", "The force constants were fitted to the forces in 178 randomly displaced supercells, with Born charges found by perturbation theory with r²SCAN.", "The strongest bonds set the cubic forces' share, which says little of a loosely held atom.", "The carriers' medians are weighted by the heat that each mode carries, and that of the free path needn't be the product of the other two. These medians follow whichever modes still carry the heat, so more scattering can raise them.", "Branches are counted from the lowest at each wavevector.", "The phonons' mesh has 1,210 wavevectors, and a listed mode's share of the heat is that of all its equivalent wavevectors together. The modes nearest Γ also stand for the longer waves that the mesh misses, so their shares, and those of the lowest frequencies, depend on the mesh. The four-phonon rates are sampled at random, so the lifetime and share of a mode that is scattered mostly that way can be far off.", "Tunnelling between branches is in the conductivity, and is left out of the shares of the heat and of the medians.", "The grains' walls are taken to scatter every phonon. The values by axis within one grain have the bulk crystal's tunnelling.", "Wavevectors q are in the reciprocal axes of the conventional cell.", "The remaining notes are on the crystal's structure and ground state.", "r²SCAN puts Cu's and Ag's filled d levels too high, so such a compound's gap is typically 0.6 to 1.1 eV too narrow, and can close."], "caution": "Some of these results are doubtful; see the notes after them.", "values": {"conductivity_W_per_m_K": 1.1, "conductivity_by_axis_W_per_m_K": {"a": 1.2, "b": 1.2, "c": 0.99}, "isotopically_pure_conductivity_W_per_m_K": 1.1, "conductivity_in_100_nm_grains_W_per_m_K": 0.76, "conductivity_by_axis_within_one_100_nm_grain_W_per_m_K": {"a": 0.84, "b": 0.84, "c": 0.6}, "frequency_below_which_heat_is_carried_in_100_nm_grains_cm-1": {"50%": 30, "90%": 91}, "percent_of_heat_by_the_lowest_three_branches_in_100_nm_grains": 64, "lattice_thermal_diffusivity_mm2_per_s": 0.7, "isochoric_heat_capacity_MJ_per_m3_K": 1.62, "heat_carriers": {"median_free_path_nm": 43, "median_speed_km_per_s": 1.7, "median_lifetime_ps": 24, "percent_of_heat_capacity_that_carries_half_the_heat": 0.33}, "frequency_below_which_heat_is_carried_cm-1": {"50%": 21, "90%": 63}, "percent_of_heat_by_frequency_cm-1": {"0 to 20": 43, "20 to 30": 24, "30 to 40": 10, "40 to 50": 6, "50 to 60": 6, "60 to 70": 3, "70 to 80": 1, "80 to 90": 1, "90 to 100": 2, "over 100": 4}, "percent_of_heat_by_branch": {"1": 30, "2": 31, "3": 16, "4": 3, "5": 4, "6": 8, "7 to 24": 8}, "modes_that_carry_the_most_heat": [{"branch": 2, "at": "q = (1/11, 0, 0)", "equivalent_wavevectors": 4, "frequency_cm-1": 11, "speed_km_per_s": 2.1, "lifetime_ps": 120, "percent_of_heat": 6.1}, {"branch": 3, "at": "q = (1/11, 0, 0)", "equivalent_wavevectors": 4, "frequency_cm-1": 20, "speed_km_per_s": 3.8, "lifetime_ps": 34, "percent_of_heat": 5.8}, {"branch": 2, "at": "q = (1/11, 0, 1/5)", "equivalent_wavevectors": 8, "frequency_cm-1": 18, "speed_km_per_s": 2.0, "lifetime_ps": 47, "percent_of_heat": 4.3}, {"branch": 3, "at": "q = (0, 0, 1/5)", "equivalent_wavevectors": 2, "frequency_cm-1": 21, "speed_km_per_s": 3.4, "lifetime_ps": 45, "percent_of_heat": 3.9}, {"branch": 1, "at": "q = (1/11, 0, 1/5)", "equivalent_wavevectors": 8, "frequency_cm-1": 12, "speed_km_per_s": 1.4, "lifetime_ps": 79, "percent_of_heat": 3.6}, {"branch": 3, "at": "q = (1/11, 0, 1/5)", "equivalent_wavevectors": 8, "frequency_cm-1": 30, "speed_km_per_s": 3.3, "lifetime_ps": 13, "percent_of_heat": 3.2}, {"branch": 2, "at": "q = (1/11, 1/11, 0)", "equivalent_wavevectors": 4, "frequency_cm-1": 17, "speed_km_per_s": 2.2, "lifetime_ps": 59, "percent_of_heat": 3.1}, {"branch": 1, "at": "q = (1/11, 0, 0)", "equivalent_wavevectors": 4, "frequency_cm-1": 10, "speed_km_per_s": 1.9, "lifetime_ps": 69, "percent_of_heat": 3.1}], "heat_capacity_weighted_anharmonic_linewidth_percent_of_frequency": 4.3, "cubic_forces_at_classical_thermal_displacements_percent_of_harmonic": 22, "four_phonon_percent_of_heat_carrying_phonons_scattering": 24, "tunnelling_percent_of_conductivity": 10}, "structure": {"cell": {"a": 5.832, "c": 11.269}, "sites": [["Ag", "2a", 0, 0, 0], ["Cu", "2b", 0, 0, 0.5], ["Cd", "2c", 0, 0.5, 0.25], ["Si", "2d", 0, 0.5, 0.75], ["Se", "8g", 0.2054, 0.2622, 0.6265]], "relaxed_in": "r²SCAN", "starting_structure": "a calculated one from the Open Quantum Materials Database"}, "ground_state": {"method": "r²SCAN", "program": "dft", "energy_above_hull_meV_per_atom": 12, "magnetic_order": "none"}, "notes_on_the_results": {"notes": ["The conductivity would be 34% higher without four-phonon scattering, and unchanged in the relaxation-time approximation.", "Our own correction for the longest sound waves, which phono3py's mesh samples poorly, gives 16% of the conductivity.", "Tunnelling isn't calculated again for the mean values without four-phonon scattering, with one isotope of each element and in grains, but is held at 0.11 W/(m K).", "By the fitted force constants, the lowest optical mode at Γ is 35 cm⁻¹, moving the atoms mostly perpendicular to c, with 33% of its kinetic energy on Cd, 31% on Se and 29% on Ag; and the lowest mode of the waves that double the cell, at q = (1/2, 1/2, 0), is 30 cm⁻¹, moving the atoms mostly perpendicular to c, with 50% of its kinetic energy on Ag, 35% on Se and 15% on Cu. Under 40 cm⁻¹ the fit can be off by tens of cm⁻¹, and can hide a weak instability.", "At 300 K its phonons are strongly damped. Heat then also shifts their frequencies, which is left out, and can change the value by a third or more.", "A separate calculation of its harmonic spectrum, by frozen waves, found no imaginary mode at its own wavevectors."]}, "run_times": {"this_property": ["Drawing of randomly displaced supercells: 1 s on 4 vCPUs (Intel Xeon).", "r²SCAN single point, 100 runs: from 11 s (32 atoms, 12 k-points) to 50 s (40 atoms, 9 k-points) on 16 vCPUs, summing to 28 min.", "r²SCAN single point, 82 runs: from 15 s (24 atoms, 9 k-points) to 46 s (40 atoms, 6 k-points) on 4 vCPUs (AMD EPYC), summing to 41 min.", "r²SCAN DFPT permittivity and Born charges with their ground state (8 atoms, 200 k-points, further k-points of its own for the field's response): 57 s on 16 vCPUs (AMD EPYC).", "phono3py and FourPhonon, phonon Boltzmann transport with three-phonon scattering and randomly sampled four-phonon processes, after a fit of force constants to given forces (8 atoms, 1,210 three-phonon q-points): 2.5 min on 16 vCPUs (AMD EPYC).", "Together these used 11 vCPU-hours."]}}